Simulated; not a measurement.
{"formula": "GaPu3S6", "space_group": "Cmc2_1", "property": "relaxed structure and formation energy", "method": {"name": "r²SCAN", "program": "dft", "known_error": "On compounds of Pa to Cm in our tests, with or without rVV10, it missed over 50 measured formation enthalpies by 0.07 to 0.08 eV per atom and 147 volumes by 2.2% on average."}, "notes": ["A learned potential took the relaxation's first steps, and DFT finished it. No distortion of lower symmetry was looked for, except any that an order of spins or orbitals brings, so the crystal may be unstable against one.", "The values with spin–orbit coupling rest on a further run, with no atom moved and the spins started along c. All the others leave it out. With Pa to Cm we haven't tested the coupling's effect on the formation energy against measurement, and it can differ much between functionals and between programs.", "The hull is built from a list of measured and predicted phases of these elements, in the same method. Most of those were relaxed by a learned potential and then loosely by DFT, which in a few left the potential's cell as it was.", "In our tests the cohesive energies of Th to Cm missed by up to 1 eV per atom.", "The density takes Pu's mass number as 244.", "A label such as Pu1 counts that element's sites, in the structure's order.", "Our list of phases has no other structure of this formula, so none was compared.", "A partly filled 5f shell has several states in r²SCAN, and a calculation can end in one that is up to 0.1 eV per atom above the lowest, with another gap and another ranking of the magnetic orders.", "The moments on plutonium are the spins alone, without the orbital moment, which opposes the spin and is usually as large or larger. The real moments on plutonium, and their order, may be quite different, or they may vanish. With five 5f electrons plutonium's real moment is about 1 μB at most, and with six it is zero, so a larger spin here doesn't mean a larger real moment.", "Plutonium has no stable isotope, so this crystal is radioactive.", "r²SCAN can choose the wrong magnetic order, or give one to a crystal that really has none."], "values": {"formation_energy_eV_per_atom": -1.839, "energy_above_hull_meV_per_atom": 0, "cohesive_energy_eV_per_atom": 4.87, "band_gap_eV": 0.53, "gap_is_direct": false, "least_direct_gap_eV": 0.55, "density_g_per_cm3": 6.8, "volume_Å3_per_atom": 24.28, "magnetic_order": "ferromagnetic", "kind_of_order_is_decided_in_this_method": true, "net_moment_μB_per_formula_unit": 15.0, "formation_energy_with_spin_orbit_eV_per_atom": -1.812, "band_gap_with_spin_orbit_eV": 0.46, "dimensions_of_bonding": 3, "is_polar": true, "nearest_neighbours_Å": {"Ga–S": 2.27, "Pu–S": 2.72}, "neighbours": {"Ga": "4 S (1 at 2.27, 2 at 2.28 and 1 at 2.30 Å) [GaS₄ tetrahedron, angles 101 to 119°]", "Pu1 and Pu2": "7 S at 2.72 to 3.04 Å", "S1": "1 Ga at 2.30 Å and 4 Pu (2 at 3.02 and 2 at 3.04 Å)", "S2 and S4": "1 Ga at 2.27 to 2.28 Å and 3 Pu at 2.84 to 3.02 Å", "S3": "4 Pu at 2.72 to 2.85 Å"}, "shortest_distances_of_other_pairs_Å": {"Ga–Pu": 3.72}, "lowest_mixture_of_other_formulas": [{"formula": "Pu2S3", "space_group": "Pnma", "share_of_atoms": 0.75, "formation_energy_eV_per_atom": -2.167, "structure_is_by_analogy": true}, {"formula": "Ga2S3", "space_group": "Cc", "share_of_atoms": 0.25, "formation_energy_eV_per_atom": -0.813, "structure_is_from": "the Materials Project"}], "energy_above_that_mixture_meV_per_atom": -11}, "structure": {"cell": {"a": 10.848, "b": 13.625, "c": 6.572}, "sites": [["Ga", "4a", 0, 0.1955, 0], ["Pu", "4a", 0, 0.3938, 0.3881], ["Pu", "8b", 0.1863, 0.101, 0.453], ["S", "4a", 0, 0.0403, 0.1365], ["S", "4a", 0, 0.2139, 0.6568], ["S", "8b", 0.16, 0.4775, 0.6705], ["S", "8b", 0.1635, 0.2632, 0.1684]], "relaxed_in": "r²SCAN", "before_relaxation": {"source": "a calculated one from the Alexandria database", "left_out_as_compressed": true, "compared_with": "the relaxed cell, which is over 3% larger"}}, "notes_on_the_results": {"notes": ["Through its 4 S, Ga shares edges with 3 Pu, and corners with 7 Pu. Through its 7 S, Pu1 shares edges with 1 Ga and 8 Pu, and corners with 1 Ga and 2 Pu. Through its 7 S, Pu2 shares a face with 1 Pu, edges with 1 Ga and 5 Pu, and corners with 3 Ga and 5 Pu.", "The formation energy is relative to α-Ga, distorted δ-Pu (not its usual form, antiferromagnetic in r²SCAN, unlike the real metal) and orthorhombic S₈.", "The band gap is indirect, from a point near k = (0, 0, 0.18) to a point near k = (0.67, 0, 0). Both edges of the gap belong to the majority spin. The least direct gap within one spin lies at the zone-boundary point k = (0.5, 0.5, 0). r²SCAN puts the filled 5f levels of plutonium too high and the empty ones too low, so the real gap may be much wider than r²SCAN's. Here k is in the reciprocal axes of the conventional cell.", "Spin–orbit coupling changes the gap by at most a third, and on average narrows the direct gaps by under a third of the least one, so the bands are taken not to be inverted by it."]}, "run_times": {"relaxation_and_ground_state": ["The learned potential PET-OMat, first guess at the structure, which DFT may not use (20 atoms): 13 s on 4 vCPUs (AMD EPYC).", "r²SCAN single point (20 atoms, 24 k-points, spin-polarised): 4.9 min on 4 vCPUs (Intel Xeon).", "r²SCAN single point, 16 runs (spin-polarised): from 1.9 min (20 atoms, 48 k-points, light settings) to 13 min (40 atoms, 24 k-points, light settings) on 16 vCPUs (Intel Xeon), summing to 87 min.", "r²SCAN relaxation (20 atoms, 48 k-points, spin-polarised, 9 steps): 12 min on 16 vCPUs (Intel Xeon).", "r²SCAN single point with band energies, 3 runs (20 atoms, spin-polarised): from 2.1 min (32 k-points, bands at 19 k-points) to 9.4 min (96 k-points, bands at 73 k-points) on 16 vCPUs (Intel Xeon), summing to 18 min.", "r²SCAN+SOC single point with band energies, 2 runs (20 atoms, 32 k-points): 19 min (bands at 19 k-points) and 54 min (with a search for the band edges over many further k-points) on 16 vCPUs (Intel Xeon).", "Together these used 51 vCPU-hours."]}}